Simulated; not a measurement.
{"formula": "Zr3AlC2", "space_group": "P6_3/mmc", "property": "optical response and colour of a metal", "method": {"name": "r²SCAN", "program": "dft", "known_error": "In our tests on 21 metals, its reflectance near 633 nm missed the measured one by 4 percentage points in the median, but by 19 to 28 in copper, TiN and AuAl₂, and in an earlier test by 38 in VN."}, "notes": ["The spectrum is that of independent particles, without local fields or spin–orbit coupling. The free electrons' damping isn't calculated, but taken as 0.1 eV. The transitions between bands are smeared by 0.1 eV, and their lifetimes, which would smooth peaks and dips, are left out.", "A reflectance is a flat surface's at normal incidence, and the colour is that of its mirror reflection in daylight. They and ε are means over polarisations. The film is free-standing and has that mean ε, and the sunlight is AM1.5G. The sphere is far smaller than the wavelength, and a value for a range is a mean over photon energy.", "The lowest plasmon is taken as the first energy at which ε₁ rises through zero with an ε₂ under 2, or under 5 if that zero is sharp. The strongest peak of energy loss can lie far higher. Over 8 eV ε₁ often grazes zero, so the plasmon can be many eV wide, and another zero could have counted. Its energy hasn't been tested against measurement."], "structure": {"cell": {"a": 3.335, "c": 19.937}, "sites": [["Zr", "2a", 0, 0, 0], ["Zr", "4f", "1/3", "2/3", 0.1304], ["Al", "2b", 0, 0, 0.25], ["C", "4f", "1/3", "2/3", 0.5709]], "relaxed_in": "r²SCAN", "starting_structure": "a calculated one from the Open Quantum Materials Database"}, "values": {"unscreened_plasma_energy_of_free_electrons_eV": 3.46, "least_unscreened_plasma_energy_over_polarisations_eV": 1.73, "polarisation_of_plasmon_and_onset": "across c", "lowest_plasmon_eV": 16.61, "interband_onset_eV": null, "reflectance_percent": {"450 nm": 44, "550 nm": 45, "633 nm": 45, "650 nm": 45}, "permittivity_at_633_nm": {"ε1": 5.0, "ε2": 16}, "interband_ε2": {"0.5 eV": 38, "0.75 eV": 30, "1 eV": 21, "1.25 eV": 18, "1.5 eV": 17, "2 eV": 15, "3 eV": 14, "5 eV": 9.5}, "colour_CIELAB": {"L*": 73, "a*": -1, "b*": 0, "C*": 1}, "sunlight_absorbed_by_an_opaque_piece_percent": 50, "daylight_through_a_10_nm_film_percent": 29, "width_of_hyperbolic_range_eV": 0.0, "absorption_of_a_small_sphere_in_water_um2_per_um3": {"400 to 700 nm": 14, "700 to 1350 nm": 6.9}, "mean_interband_ε2_from_800_to_2500_nm": 24}, "ground_state": {"method": "r²SCAN", "program": "dft", "energy_above_hull_meV_per_atom": 18, "magnetic_order": "none"}, "notes_on_the_results": {"notes": ["The free electrons' plasma energy is 3.46 eV (4.1 across c and 1.7 along c). The plasmon is given for light polarised across c, where the crystal conducts best. That polarisation's ε₁ first rises through zero at 1.44 eV, but with an ε₂ of 16 that is too damped to count as a plasmon. The lowest zero that is sharp, or has little loss, is the plasmon at 16.61 eV.", "Up to 8 eV, the mean ε₂ of the transitions between bands has a local peak of 12 at 4.3 eV. For light polarised across c, the ε₂ of the transitions between bands is already over 1 at 0.3 eV, the lowest energy that is looked at, so no onset is given. A clear window, in which it stays under 1 just above the plasmon, is looked for only where the plasmon lies under 5 eV.", "At 633 nm, by axis, ε is 6.0 + 13i across c and 3.0 + 22i along c. Depending on the polarisation, it reflects 41% across c and 53% along c, a contrast of 12 points.", "The absorption of a small sphere of it in water has no strong, clear peak between 0.5 and 5 eV, but rises to 46 μm² per μm³ by 5 eV. The sphere's plasmon needs ε₁ near −3.5 and a small ε₂.", "From 0.3 eV, the lowest energy that is looked at, to 1.44 eV, ε₁ is negative for one polarisation and positive for another, and that is the widest of several such stretches. But to count as hyperbolic it has to be larger in size than ε₂ in both, and no such range is 0.05 eV wide. Within that stretch it comes nearest at 0.59 eV, where ε is −28 + 46i across c and 18 + 30i along c."]}, "run_times": {"this_property": ["r²SCAN single point with independent-particle optics (12 atoms, 507 k-points, 88 empty bands): 10 min on 4 vCPUs (AMD EPYC)."]}}